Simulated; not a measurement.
{"formula": "Y5Mg4Ag", "space_group": "P4/mmm", "property": "relaxed structure and formation energy", "method": {"name": "r²SCAN", "program": "dft", "known_error": "On alloys and other crystals with few anions or none in our tests, it missed measured formation enthalpies by 0.05 eV per atom and volumes by 1.5% on average. Its competing phases and elements may have used one too. Put on one zero, their energies agreed within 0.13 meV per atom in nine of ten, but about one magnetic run in fifty ended in another state."}, "notes": ["A learned potential took the relaxation's first steps, and DFT finished it. No distortion of lower symmetry was looked for, except any that an order of spins or orbitals brings, so the crystal may be unstable against one.", "The hull is built from a list of measured and predicted phases of these elements, in the same method. Most of those were relaxed by a learned potential and then loosely by DFT, which in a few left the potential's cell as it was.", "In our tests the cohesive energies of 22 transition metals missed by 0.4 eV per atom on average, and a compound carries its elements' errors in proportion.", "The states at the Fermi level are averaged over about 0.1 eV.", "A label such as Y1 counts that element's sites, in the structure's order.", "The formation energy is relative to hcp Y (ferromagnetic in r²SCAN, unlike the real metal; the moments lower that metal by about 40 meV per Y atom), hcp Mg and fcc Ag.", "Our list of phases has no other structure of this formula, so none was compared."], "caution": "Some of these results are doubtful; see the notes after them.", "structure": {"cell": {"a": 3.751, "c": 19.082}, "sites": [["Y", "1a", 0, 0, 0], ["Y", "2g", 0, 0, 0.205], ["Y", "2g", 0, 0, 0.4089], ["Mg", "2h", 0.5, 0.5, 0.1025], ["Mg", "2h", 0.5, 0.5, 0.3048], ["Ag", "1d", 0.5, 0.5, 0.5]], "relaxed_in": "r²SCAN", "before_relaxation": {"source": "a calculated one from the Alexandria database", "space_group": "P4/mmm", "cell": {"a": 3.768, "c": 18.815}, "sites": [["Y", "1a", 0, 0, 0], ["Y", "2g", 0, 0, 0.2043], ["Y", "2g", 0, 0, 0.4063], ["Mg", "2h", 0.5, 0.5, 0.1021], ["Mg", "2h", 0.5, 0.5, 0.3034], ["Ag", "1d", 0.5, 0.5, 0.5]]}}, "values": {"formation_energy_eV_per_atom": -0.15, "energy_above_hull_meV_per_atom": 4, "cohesive_energy_eV_per_atom": 3.18, "band_gap_eV": 0.0, "states_at_fermi_level_per_eV_per_atom": 0.87, "unenhanced_sommerfeld_coefficient_mJ_per_K2_per_mol_of_atoms": 2.04, "density_g_per_cm3": 4.02, "volume_Å3_per_atom": 26.85, "magnetic_order": "ferrimagnetic", "kind_of_order_is_decided_in_this_method": false, "net_moment_μB_per_formula_unit": 0.22, "dimensions_of_bonding": 3, "is_polar": false, "nearest_neighbours_Å": {"Y–Ag": 3.17, "Y–Mg": 3.27}, "neighbours": {"Y1": "8 Mg at 3.30 Å and 4 Y at 3.75 Å", "Y2": "8 Mg (4 at 3.27 and 4 at 3.29 Å) and 4 Y at 3.75 Å", "Y3": "4 Ag at 3.17 Å, 4 Mg at 3.31 Å and 5 Y (1 at 3.48 and 4 at 3.75 Å)", "Mg1": "8 Y (4 at 3.29 and 4 at 3.30 Å)", "Mg2": "8 Y (4 at 3.27 and 4 at 3.31 Å) and 1 Ag at 3.73 Å", "Ag": "8 Y at 3.17 Å and 2 Mg at 3.73 Å"}, "shortest_distances_of_other_pairs_Å": {"Mg–Mg": 3.75, "Ag–Ag": 3.75}, "lowest_mixture_of_other_formulas": [{"formula": "YMg", "space_group": "Pm-3m", "share_of_atoms": 0.8, "formation_energy_eV_per_atom": -0.112, "structure_is_from": "the Materials Project"}, {"formula": "YAg", "space_group": "Pm-3m", "share_of_atoms": 0.2, "formation_energy_eV_per_atom": -0.323, "structure_is_from": "the Materials Project"}], "energy_above_that_mixture_meV_per_atom": 4}, "notes_on_the_results": {"notes": ["The relaxed crystal is itself among the listed phases, one from Alexandria.", "The magnetic order is undecided, since the lowest states are too close to rank with confidence. DFT often gives a metal weak moments that the real one lacks, so this one's may not be real."]}, "run_times": {"relaxation_and_ground_state": ["The learned potential PET-MAD, first guess at the structure, which DFT may not use (10 atoms): 13 s on 4 vCPUs (Intel Xeon).", "r²SCAN single point, 7 runs (10 atoms): from 10 s (128 k-points, light settings) to 36 s (128 k-points, spin-polarised, light settings) on 4 vCPUs (AMD EPYC), summing to 2.4 min.", "r²SCAN single point, 5 runs (spin-polarised): from 19 s (10 atoms, 507 k-points) to 42 s (20 atoms, 64 k-points, light settings) on 16 vCPUs (AMD EPYC), summing to 2.0 min.", "r²SCAN relaxation (10 atoms, 144 k-points, spin-polarised, 5 steps): 23 s on 16 vCPUs (AMD EPYC).", "r²SCAN single point with band energies (10 atoms, 507 k-points, bands at 100 k-points, spin-polarised): 22 s on 16 vCPUs (AMD EPYC).", "Together these used 55 vCPU-minutes."]}}